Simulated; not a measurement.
{"material": "In(101) on C-ended W₂C(110) (ζ-Fe₂N structure)", "family": "metal films on conducting carbides and nitrides", "design": {"metal": "In(101)", "substrate": "W2C(110):C"}, "interface": "In(101) on C-ended W₂C(110) (ζ-Fe₂N structure)", "metal_structure": "body-centred tetragonal", "model": "A clean film on a clean face, at 0 K. It is strained to a common cell with at least six of its atoms to a layer, and never to a smaller one or a multiple of that, even where the two lattices match, so it usually meets the face at many different sites. The work of adhesion is the work to part them, or twice the metal's surface energy if that is less. The contact angle follows from it by the Young–Dupré equation.", "method": "r²SCAN+rVV10 with PAW at 450 eV, in the DFT code. The learned potential PET-MAD searched for the face's reconstruction and the film's placing, and DFT relaxed the lowest that it found, with the ceramic's lower half held and the film's outer layers rigid. There is no dipole correction. Each material's crystal and surface energy, and an insulator's band edges, were calculated once beforehand, and aren't among this design's timed runs.", "check_against_measurements": {"summary": "The work of adhesion was compared with published wetting, mostly read at second hand (Samsonov 1980, Xiao 1996, Nicholas 1998, Frage 2002, and others). Nearly all is of liquid drops, whose works were divided by 0.78, the median ratio of the liquids' measured tensions to the calculated surface energies. Only six pairs on these crystals were scored, too few for a verdict. Changes between Ag, Cu, Co and Ni on TiN were 0.89 J/m² off, against 1.68 for predicting none. The one change of substrate was 2.7 J/m² off, against a single doubtful angle for Co on ZrN, so the least change is supported only for a change of metal. On TiN and TiC, Ag, Cu, Co and Sn came out 0.5 to 1.2 J/m² too high. Pairs that reacted in the laboratory or were disputed were left out, though some are allowed here, such as Co on TiC. The angle was not scored, and the height is unchecked. Those six are all on the rock salt structure. Two that were found later, Cu on Mo₂C and Ag on Ti₂SnC, were missed by 0.1 and 0.2 J/m². The second was calculated to wet fully, so its value is just twice silver's surface energy. The other structures are unchecked, as are films of Sb, Bi and compounds.", "properties": {"work of adhesion": {"bar": "missed, with an error in a change of 1.30 J/m² where at most 0.45 was allowed, on 4 independent changes where 8 were needed", "least_change_taken_as_resolved": "1.5 J/m²"}}}, "known_limit": "The work to part is the strained film's, while the metal's surface energy is the unstrained one. The contact angle, the cap on the work of adhesion and any interface energy therefore mix the two, and may be biased where the strain changes the film's area by over 5%, as it does in this cell. The size of that bias wasn't calculated.", "warnings": ["This face's ending names its highest atoms, or an ionic crystal's highest cation, which needn't make up its whole outer plane.", "To fit the cell, the film is strained by over 7% in one direction, far more than a thick film would hold. The work to part is that strained film's, while the metal's surface energy, which sets the contact angle and caps the work of adhesion, is the unstrained one."], "work_of_adhesion_J_per_m2": 1.03, "work_to_part_J_per_m2": 1.86, "work_to_part_before_sides_relax_J_per_m2": 2.19, "work_to_part_by_PET_MAD_J_per_m2": 1.43, "given_back_as_sides_relax_J_per_m2": {"film": 0.07, "ceramic": 0.25}, "contact_angle_degrees": 0, "metal_surface_energy_J_per_m2": 0.52, "ceramic_surface_energy_mean_of_both_faces_J_per_m2": 3.34, "first_layer_above_highest_ceramic_atom_angstrom": 2.19, "first_layer_to_nearest_ceramic_atom": {"In–W": {"least_angstrom": 2.85, "mean_angstrom": 2.96, "film_atoms": 9, "film_atoms_near_the_least": 9, "near_means_within_angstrom": 0.35}, "In–C": {"least_angstrom": 2.33, "mean_angstrom": 2.85, "film_atoms": 9, "film_atoms_near_the_least": 4, "near_means_within_angstrom": 0.35}}, "in_the_top_angstrom_of_a_cell_of_the_bare_face": "4 C and 2 W", "area_angstrom2": 79.8, "film_principal_strains": [0.0362, -0.0994], "angle_as_laid_between_film_shortest_in_plane_bond_and_face_shortest_repeat_degrees": 55.9, "k_mesh": [3, 3, 1], "crystals": ["W₂C is indexed in Pbcn, with a = 4.710 Å, b = 6.064 Å, c = 5.195 Å, as DFT relaxed it. It started from the Materials Project's entry mp-2034, which PET-MAD relaxed first."], "structure_relaxed_by_PET_MAD": {"cell_angstrom": [[7.679, -5.195, 0.0], [7.679, 5.195, 0.0], [0.0, 0.0, 32.078]], "elements": ["W", "W", "W", "W", "C", "C", "C", "C", "C", "C", "C", "C", "W", "W", "W", "W", "W", "W", "W", "W", "W", "W", "W", "W", "W", "W", "W", "W", "C", "C", "C", "C", "C", "C", "C", "C", "W", "W", "W", "W", "W", "W", "W", "W", "W", "W", "W", "W", "W", "W", "W", "W", "C", "C", "C", "C", "C", "C", "C", "C", "W", "W", "W", "W", "W", "W", "W", "W", "W", "W", "W", "W", "In", "In", "In", "In", "In", "In", "In", "In", "In", "In", "In", "In", "In", "In", "In", "In", "In", "In", "In", "In", "In", "In", "In", "In", "In", "In", "In", "In", "In", "In", "In", "In", "In", "In", "In", "In"], "positions_angstrom": [[10.657, -2.133, 15.653], [2.936, -2.08, 15.56], [6.802, 4.755, 15.666], [6.795, -0.542, 15.582], [8.747, -1.283, 15.686], [8.709, 3.916, 15.731], [12.591, -1.326, 15.701], [4.873, -1.311, 15.711], [3.678, 1.3, 14.837], [11.348, 1.305, 14.855], [7.498, 1.287, 14.898], [7.518, -3.89, 14.813], [1.751, 0.434, 14.601], [9.432, 0.457, 14.675], [5.601, 2.16, 14.668], [5.592, -3.044, 14.661], [12.08, -0.37, 13.856], [4.404, -0.37, 13.851], [8.251, -2.224, 13.848], [8.223, 2.972, 13.874], [3.208, 2.202, 12.904], [10.889, 2.201, 12.906], [7.051, 0.397, 12.921], [7.033, -4.805, 12.903], [9.699, -0.393, 12.046], [2.022, -0.413, 12.012], [5.86, 2.99, 12.049], [5.865, -2.195, 12.032], [11.632, -1.273, 11.975], [3.958, -1.276, 11.968], [7.796, -1.317, 11.972], [7.79, 3.87, 11.976], [6.626, 1.295, 11.045], [6.624, -3.9, 11.04], [2.786, 1.304, 11.04], [10.464, 1.302, 11.039], [4.704, 0.44, 11.032], [12.378, 0.437, 11.032], [8.538, -3.034, 11.024], [8.539, 2.159, 11.036], [7.377, 4.774, 10.085], [7.377, -0.422, 10.085], [11.216, -2.176, 10.085], [3.537, -2.176, 10.085], [6.082, 2.163, 9.182], [6.082, -3.032, 9.182], [2.242, 0.434, 9.183], [9.921, 0.434, 9.183], [12.62, -0.327, 8.243], [4.942, -0.327, 8.243], [8.781, -2.272, 8.242], [8.781, 2.923, 8.242], [6.859, 3.91, 8.284], [6.859, -1.285, 8.284], [10.698, -1.313, 8.284], [3.019, -1.313, 8.284], [3.2, 1.137, 5.502], [10.879, 1.137, 5.502], [7.039, 1.46, 5.5], [7.039, -3.735, 5.5], [7.689, 0.428, 7.279], [7.689, -4.768, 7.279], [3.85, 2.17, 7.279], [11.529, 2.17, 7.279], [10.107, -0.471, 6.526], [2.428, -0.471, 6.526], [6.268, 3.07, 6.526], [6.268, -2.126, 6.526], [9.094, -3.071, 5.757], [9.094, 2.124, 5.757], [5.256, 0.473, 5.756], [12.934, 0.473, 5.756], [19.691, -1.229, 18.049], [16.995, 0.435, 17.502], [17.313, -3.37, 17.902], [21.903, -3.337, 17.65], [14.672, -1.604, 18.324], [22.206, 0.627, 18.201], [19.602, -5.29, 17.607], [19.559, 1.959, 18.069], [24.315, -1.509, 18.028], [19.716, -5.096, 20.74], [17.205, -3.342, 20.972], [17.108, -6.793, 21.007], [14.708, -1.458, 21.247], [14.589, -4.998, 21.13], [22.19, -3.286, 20.887], [12.054, -3.206, 21.078], [19.669, -1.496, 21.081], [17.164, 0.25, 20.556], [20.948, -2.73, 23.879], [18.388, -0.998, 23.879], [18.388, -4.462, 23.879], [15.828, 0.734, 23.879], [15.828, -2.73, 23.879], [23.507, -0.998, 23.879], [13.269, -0.998, 23.879], [20.948, 0.734, 23.879], [18.388, 2.465, 23.879], [19.158, -2.898, 26.578], [16.599, -1.166, 26.578], [16.599, -4.63, 26.578], [21.718, -4.63, 26.578], [14.039, -2.898, 26.578], [21.718, -1.166, 26.578], [19.158, -6.362, 26.578], [19.158, 0.565, 26.578], [24.278, -2.898, 26.578]]}, "structure_relaxed_by_DFT": {"cell_angstrom": [[7.679, -5.195, 0.0], [7.679, 5.195, 0.0], [0.0, 0.0, 32.078]], "elements": ["W", "W", "W", "W", "C", "C", "C", "C", "C", "C", "C", "C", "W", "W", "W", "W", "W", "W", "W", "W", "W", "W", "W", "W", "W", "W", "W", "W", "C", "C", "C", "C", "C", "C", "C", "C", "W", "W", "W", "W", "W", "W", "W", "W", "W", "W", "W", "W", "W", "W", "W", "W", "C", "C", "C", "C", "C", "C", "C", "C", "W", "W", "W", "W", "W", "W", "W", "W", "W", "W", "W", "W", "In", "In", "In", "In", "In", "In", "In", "In", "In", "In", "In", "In", "In", "In", "In", "In", "In", "In", "In", "In", "In", "In", "In", "In", "In", "In", "In", "In", "In", "In", "In", "In", "In", "In", "In", "In"], "positions_angstrom": [[10.731, -2.124, 15.624], [2.983, -2.079, 15.561], [6.867, 4.744, 15.647], [6.86, -0.54, 15.574], [8.814, -1.261, 15.649], [8.754, 3.899, 15.74], [12.646, -1.317, 15.675], [4.933, -1.315, 15.702], [3.71, 1.304, 14.826], [11.367, 1.312, 14.838], [7.504, 1.286, 14.88], [7.542, -3.9, 14.789], [1.766, 0.419, 14.583], [9.429, 0.453, 14.612], [5.608, 2.185, 14.6], [5.599, -3.019, 14.616], [12.109, -0.366, 13.82], [4.437, -0.374, 13.831], [8.287, -2.223, 13.824], [8.26, 2.976, 13.846], [3.23, 2.191, 12.896], [10.921, 2.194, 12.893], [7.089, 0.414, 12.902], [7.062, -4.798, 12.89], [9.71, -0.405, 12.005], [2.031, -0.416, 11.997], [5.867, 3.008, 12.008], [5.872, -2.186, 12.0], [11.635, -1.272, 11.955], [3.963, -1.274, 11.95], [7.798, -1.32, 11.953], [7.797, 3.869, 11.959], [6.632, 1.294, 11.035], [6.633, -3.902, 11.033], [2.793, 1.305, 11.032], [10.472, 1.304, 11.032], [4.706, 0.44, 11.014], [12.381, 0.439, 11.009], [8.542, -3.032, 11.007], [8.545, 2.158, 11.025], [7.377, 4.774, 10.085], [7.377, -0.422, 10.085], [11.216, -2.176, 10.085], [3.537, -2.176, 10.085], [6.082, 2.163, 9.182], [6.082, -3.032, 9.182], [2.242, 0.434, 9.183], [9.921, 0.434, 9.183], [12.62, -0.327, 8.243], [4.942, -0.327, 8.243], [8.781, -2.272, 8.242], [8.781, 2.923, 8.242], [6.859, 3.91, 8.284], [6.859, -1.285, 8.284], [10.698, -1.313, 8.284], [3.019, -1.313, 8.284], [3.2, 1.137, 5.502], [10.879, 1.137, 5.502], [7.039, 1.46, 5.5], [7.039, -3.735, 5.5], [7.689, 0.428, 7.279], [7.689, -4.768, 7.279], [3.85, 2.17, 7.279], [11.529, 2.17, 7.279], [10.107, -0.471, 6.526], [2.428, -0.471, 6.526], [6.268, 3.07, 6.526], [6.268, -2.126, 6.526], [9.094, -3.071, 5.757], [9.094, 2.124, 5.757], [5.256, 0.473, 5.756], [12.934, 0.473, 5.756], [19.708, -1.192, 18.018], [16.995, 0.44, 17.536], [17.442, -3.435, 17.905], [21.827, -3.396, 17.648], [14.818, -1.638, 18.287], [22.269, 0.609, 18.207], [19.666, -5.505, 17.76], [19.603, 1.906, 18.063], [24.26, -1.558, 17.956], [19.663, -5.112, 20.845], [17.19, -3.346, 20.957], [17.056, -6.796, 20.944], [14.679, -1.445, 21.184], [14.564, -4.995, 21.091], [22.1, -3.267, 20.784], [12.033, -3.178, 21.041], [19.622, -1.451, 21.017], [17.121, 0.308, 20.627], [20.929, -2.753, 23.784], [18.37, -1.021, 23.784], [18.37, -4.485, 23.784], [15.81, 0.71, 23.784], [15.81, -2.753, 23.784], [23.489, -1.021, 23.784], [13.25, -1.021, 23.784], [20.929, 0.71, 23.784], [18.37, 2.442, 23.784], [19.14, -2.921, 26.484], [16.58, -1.19, 26.484], [16.58, -4.653, 26.484], [21.7, -4.653, 26.484], [14.021, -2.921, 26.484], [21.7, -1.19, 26.484], [19.14, -6.385, 26.484], [19.14, 0.542, 26.484], [24.259, -2.921, 26.484]]}, "work_of_adhesion_is_capped": "The calculated work to part is larger than the metal's own work of cohesion, so the work of adhesion is the latter. The work to part is the interface's, and a margin of under about 0.1 J/m² doesn't settle which would break first.", "run_times": ["search of a film's placings with PET-MAD (108 atoms): 121 s on 16 vCPUs (AMD EPYC).", "r²SCAN+rVV10 relaxation of a slab, 5 runs (36 to 108 atoms): 39 to 404 s each on 16 vCPUs (AMD EPYC, Intel Xeon)."]}